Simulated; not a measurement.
{"formula": "Pb2HIO6", "space_group": "P1", "property": "refractive index and optical absorption", "method": {"name": "r²SCAN by independent particles, moved to HSE06's gap, without excitons, local fields, phonons or spin–orbit coupling", "program": "dft", "known_error": "In our tests on 54 crystals with direct gaps over 1.2 eV, it missed the refractive index measured below the gap by 3% on average, while Abbe numbers were about a quarter too high, and absorption near the edge was often only half the measured."}, "notes": ["If p, d or f levels of Pb and I form a band edge, spin–orbit coupling mixes them, which can brighten a weak or forbidden transition, though not one that parity forbids, and can shrink the spread between polarisations.", "The onsets share the error of HSE06's gap. In our tests on ten halides of Tl or Pb, HSE06 without spin–orbit coupling missed the measured gap by 0.3 eV on average, either way.", "In our tests on five halides of Tl or Pb, HSE06's gap with the coupling was 0.4 to 1.0 eV narrower than the measured one.", "The remaining notes are on the crystal's structure and ground state.", "The gap in r²SCAN is typically 20 to 30% too narrow, by our tests."], "caution": "Some of these results are doubtful; see the notes after them.", "structure": {"cell": {"a": 5.502, "b": 5.826, "c": 5.92, "alpha": 61.74, "beta": 62.63, "gamma": 64.14}, "sites": [["Pb", "1a", 0, 0, 0], ["Pb", "1a", 0.4646, 0.5318, 0.4948], ["H", "1a", 0.6634, 0.5898, 0.9014], ["I", "1a", 0.275, 0.3155, 0.1517], ["O", "1a", 0.0512, 0.5481, 0.3554], ["O", "1a", 0.0523, 0.525, 0.9182], ["O", "1a", 0.0815, 0.0584, 0.3615], ["O", "1a", 0.4815, 0.6169, 0.8881], ["O", "1a", 0.5261, 0.1376, 0.8997], ["O", "1a", 0.5406, 0.1582, 0.3313]], "relaxed_in": "r²SCAN", "starting_structure": "a calculated one from the Alexandria database"}, "values": {"refractive_index_at_long_wavelengths": 2.06, "electronic_permittivity": 4.26, "refractive_index_at_589_nm": 2.12, "refractive_index_at_589_nm_by_polarisation": {"at 50° from a": 2.09, "at 27° from b": 2.13, "at 40° from c": 2.14}, "birefringence_at_long_wavelengths": 0.045, "birefringence_at_589_nm": 0.047, "abbe_number": 27, "onset_of_direct_absorption_at_1_per_μm_eV": 4.41, "onset_above_band_gap_eV": 0.34, "onset_of_direct_absorption_at_10_per_μm_eV": 4.75, "direct_absorption_at_589_nm_per_μm": 0, "efficiency_of_an_ideal_solar_cell_0.5_μm_thick_by_direct_absorption_percent": 0.0}, "ground_state": {"method": "r²SCAN", "program": "dft", "energy_above_hull_meV_per_atom": 23, "magnetic_order": "none"}, "notes_on_the_results": {"notes": ["Every transition is moved up by 0.82 eV, which makes the least direct gap 4.32 eV, as in HSE06. The band gap in HSE06 is 4.08 eV, and without phonons nothing is absorbed between the two.", "The transition across r²SCAN's least direct gap, at Γ, is weak: its Kane energy 2|p|²/m is 0.01 eV, as a mean over polarisations. No transition at that point up to 3.0 eV higher has a mean Kane energy of 1 eV.", "Some polarisation reaches 1 per μm at 4.39 eV, and at 4.61 eV all of them do, a spread of 0.22 eV. The first polarisation lies at 38° from a and the last at 8° from c, 88° apart.", "Up to 11 eV, the mean ε₂, smoothed by 0.1 eV, has peaks of 2.9 at 4.9 eV, 5.9 at 7.9 eV and 5.7 at 10.3 eV.", "Spin–orbit coupling, which is left out, narrows the least direct gap by 0.27 eV, and may move the onsets by as much."]}, "run_times": {"this_property": ["HSE06 single point with band energies (10 atoms, 48 k-points, bands at 4 k-points): 14 s on 16 vCPUs (Intel Xeon).", "r²SCAN single point with independent-particle optics (10 atoms, 5×5×5 k-mesh, 72 bands, k·p interpolation between the k-points): 97 s on 4 vCPUs (Intel Xeon).", "r²SCAN single point with independent-particle optics (10 atoms, 5×5×5 k-mesh, 1 k-point for the optics, 17 empty bands): 54 s on 4 vCPUs (Intel Xeon).", "Together these used 14 vCPU-minutes."]}}